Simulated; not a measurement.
{"formula": "Sc2C", "space_group": "Cmcm", "property": "a calculation that gave no result", "of": {"calculation": "magnetocrystalline anisotropy", "settings": {"functional": "r2SCAN", "self-consistent": false}}, "method": {"name": "magnetocrystalline anisotropy, for the crystal as relaxed in r²SCAN", "program": "dft"}, "caution": "The crystal's structure or ground state is in some doubt; see the notes after the results.", "structure": {"cell": {"a": 3.301, "b": 14.124, "c": 4.682}, "sites": [["Sc", "4c", 0, 0.0822, 0.25], ["Sc", "4c", 0, 0.2998, 0.25], ["C", "4c", 0, 0.6861, 0.25]], "relaxed_in": "r²SCAN", "starting_structure": "a calculated one from the Alexandria database"}, "ground_state": {"method": "r²SCAN", "program": "dft", "energy_above_hull_meV_per_atom": 90, "magnetic_order": "ferromagnetic", "kind_of_order_is_decided_in_this_method": false}, "notes_on_the_results": {"notes": ["The anisotropy is not settled, since the spins' response to spin–orbit coupling could not be solved.", "The remaining notes are on the crystal's structure and ground state.", "The crystal lies 90 meV per atom above another structure of this formula, one built by analogy with a form of Lu₂C, in space group R-3m.", "The magnetic order is undecided, since a rougher run with opposed spins, which are slight within the atomic spheres, ended near or below parallel spins and wasn't followed up. DFT often gives a metal weak moments that the real one lacks, so this one's may not be real."]}, "run_times": {"this_calculation": ["r²SCAN single point with force-theorem magnetic anisotropy, stopped by an error, 2 runs (6 atoms, 384 k-points, spin-polarised): 47 to 76 s each on 16 vCPUs (Intel Xeon)."]}}